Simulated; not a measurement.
{"subject": "Diffusion of one Ru adatom on θ-TaN(0001), with a full layer of NH in the places of the next N", "series": ["Adatoms on θ-TaN(0001), with a full layer of NH in the places of the next N, in which the adatom changes"], "substrate": "The cell has Ta₄₈H₁₂N₄₈ and one adatom, in 10.15 × 10.15 Å at 120°, and is 26.4 Å high. The slab was cut from the bulk crystal, with 7 atomic layers, and Ta outermost on both sides before its top was covered. The lowest 3 are held at the bulk's places. Its lattice constants are r²SCAN+rVV10's. θ-TaN has the structure of WC, and isn't the usual hexagonal phase, ε. Barrier films are mostly cubic or amorphous. The full, ordered layer is an idealised ending. The clean slab was relaxed in each semilocal method, also from one random shake, which found nothing lower by over 0.02 eV.", "method": {"rev-vdW-DF2": "Plane-wave PAW in the DFT code, with a cutoff of 510 eV (the middle of a smooth one), 3 × 3 k-points centred on Γ, Gaussian smearing of 0.15 eV extrapolated to zero, and a dipole correction. Spin is collinear, with a free moment. Each site and saddle is converged to 0.03 eV/Å on DFT's own forces, and each saddle's DFT curvature along its path is negative or nearly zero, unless a doubt says otherwise. Forces had an SCF tolerance of 1e-6 eV an atom, which is looser than the default. Each energy had the default, and the program's search for lower electronic states. In a magnetic slab that search keeps the order of the slab's moments.", "r²SCAN+rVV10": "Converged in the same way in the same cell, with a cutoff of 510 eV. Its points began at rev-vdW-DF2's, and it had no search of its own for other sites or paths.", "RPBE": "Converged in the same way in the same cell, with a cutoff of 510 eV. Its points began at rev-vdW-DF2's, and it had no search of its own for other sites or paths.", "search": "The learned potential PET-MAD-S v1.6.0 and then PET-OMat-S v1.0.0, corrected to this case's 77 rev-vdW-DF2 points, proposed the structures. From 6 unlike places it found 10 sites and traced 24 paths between sites. Exchange with the surface's atoms isn't covered. Every energy here is DFT's, but which sites a saddle joins, and the stability of each point in other directions, rest on that corrected potential.", "left_out": "The energies have no zero-point or thermal part, and no spin–orbit coupling. The cell is neutral, and the surface has no defects but those named."}, "known_errors": ["Against 87 measured barriers on flat faces, mostly of metals, r²SCAN+rVV10's median error is 26% (0.08 eV), more often too high than too low, which misses our mark of 20%. Between cases that share an adatom or a substrate and differ by over 0.1 eV, it has the right order in 169 of 186 pairs, with a mean error of 47% of the mean difference. The measurements have errors too, and those of different laboratories sometimes differ severalfold. Only 9 of them aren't on metals (Ge(001), Si(001), TiO2(110), graphene), and there the median error is 31% (0.09 eV), or 26% in PBEsol.", "Against 26 measured adsorption energies of metal atoms, nearly all on metals, r²SCAN+rVV10's median error is 26% (0.53 eV; always guessing the measured median gives 15%), and it binds too strongly in 21. That misses our mark of 10%.", "A harder search from other starts, begun on another potential, was made for 19 random cases of this sort (4 slower ones, on the less symmetric faces above all, had not ended, and may do worse). It changed 1 of 18 barriers by over 0.03 eV (+0.12 eV), and 3 more had a value in only one of the searches. Rearranged structures are only met by chance, and it met one over 0.1 eV below the usual search's lowest in 4 of those cases. In one its lowest site was 0.1 eV (3%) lower.", "Thicker or wider slabs of this sort weren't tried with an adatom."], "meanings": "An adsorption energy is from the clean slab and the free atom, and is negative where the atom binds. A barrier for hopping is the highest saddle on the lowest route that was found from the adatom's lowest site to a copy of it, less that site's energy. A structure counts as rearranged, and not as a site, if an atom of the slab has left its place, or if the adatom lies over 2 Å below where it would touch the slab from above (by covalent radii). Hydrogen isn't counted in that height, and at a site the hydrogens may have turned, and one may have left its atom, by up to 4.2 Å.", "doubts": ["Some of these results are doubtful; see the notes after them."], "energies_eV": {"barrier for hopping, in the easiest direction": {"rev-vdW-DF2": 0.985, "r²SCAN+rVV10": 1.122, "RPBE": 0.907}, "adsorption energy": {"rev-vdW-DF2": -3.618, "r²SCAN+rVV10": -3.137, "RPBE": -2.472}, "adsorption energy in the rearranged structure": {"rev-vdW-DF2": -4.38}}, "agreement_between_methods": ["The barrier for hopping spans 0.215 eV among these 3 methods, or 21% of their mean size.", "The adsorption energy spans 1.146 eV among these 3 methods, or 37% of their mean size.", "They agree on the sign of each energy that more than one of them gives."], "routes_in_rev-vdW-DF2": {"barrier for hopping, in the easiest direction": "Routes of this height span the whole plane. On the corrected potential one of them has 8 moves, of 1.2, 0.1, 0.3, 0.4, 0.3, 0.1, 1.2 and 0.1 Å, and advances by (2.6, 1.5) Å. A move of under 0.3 Å is the surface's own rearrangement, such as a dimer's flip. At its highest saddle it is mostly the surface's atoms that move."}, "sites_and_saddles_in_rev-vdW-DF2": {"lowest site": {"nearest_neighbours_A": "1 H at 1.64, 1 N at 1.91, 1 N at 2.01, 1 N at 2.13, 2 H at 2.51, 1 Ta at 2.74, 1 Ta at 2.81, 1 Ta at 2.97", "height_over_the_clean_slab's_outermost_atom_A": 0.02, "most_displaced_atom_of_the_slab": "H, by 1.77 Å, with its neighbours 1 Ru at 1.64 Å", "adatom's_Bader_charge_e": 0.73, "adatom's_Hirshfeld_moment_muB": 0.86, "cell's_moment_muB": 1.44, "change_in_the_work_function_eV": 0.38, "atoms_around_the_adatom_A": "Ru 0.00 0.00 0.00; H -1.24 -0.02 1.07; N -0.71 -1.41 -1.07; N -0.65 1.67 -0.92; N 1.90 0.15 -0.95; H 2.50 0.07 -0.12; H -1.05 2.28 -0.18; Ta -1.51 0.18 -2.27; Ta 1.03 -1.29 -2.28; Ta 1.03 1.64 -2.25; H -3.14 0.15 -0.04; H 1.86 -2.79 -0.01; N -3.23 0.17 -1.06; N 1.87 -2.78 -1.04; H 1.89 3.13 0.01; N 1.88 3.11 -1.01; Ta -1.53 -2.78 -2.26; N -0.67 -1.28 -3.78; N -0.67 1.64 -3.75; Ta -1.54 3.14 -2.29; N 1.87 0.17 -3.75"}, "saddle of the hop": {"energy_over_the_lowest_site_eV": 0.985, "nearest_neighbours_A": "1 H at 1.62, 1 H at 1.63, 1 N at 1.97, 1 N at 2.12, 1 H at 2.29, 1 N at 2.41, 1 Ta at 2.68", "height_over_the_clean_slab's_outermost_atom_A": 0.34, "most_displaced_atom_of_the_slab": "H, by 1.77 Å, with its neighbours 1 Ru at 1.62 Å", "adatom's_Bader_charge_e": 0.61, "adatom's_Hirshfeld_moment_muB": 0.0, "change_in_the_work_function_eV": 0.42, "adatom's_rough_share_of_the_motion_along_the_path": 0.12, "atoms_around_the_adatom_A": "Ru 0.00 0.00 0.00; H 1.35 -0.32 0.84; H 1.05 1.25 -0.07; N 0.57 -1.30 -1.37; N 0.56 1.53 -1.36; H -2.26 0.14 -0.34; N -2.00 0.11 -1.34; Ta -0.34 0.12 -2.65; H 3.02 0.09 -0.35; N 3.08 0.12 -1.37; H -2.04 -2.83 -0.33; Ta 2.21 -1.34 -2.60; H -2.03 3.07 -0.33; N -2.02 -2.81 -1.35; Ta 2.23 1.58 -2.60; Ta -0.32 -2.79 -2.57; N -2.02 3.05 -1.35; Ta -0.32 3.03 -2.57; Ta -2.85 -1.36 -2.61; H 3.05 -2.74 -0.34; Ta -2.85 1.60 -2.61"}, "other site 1": {"energy_over_the_lowest_site_eV": 0.007, "nearest_neighbours_A": "1 H at 1.67, 1 N at 1.92, 2 N at 2.00, 2 H at 2.52, 2 Ta at 2.74, 1 Ta at 2.86", "height_over_the_clean_slab's_outermost_atom_A": -0.05, "most_displaced_atom_of_the_slab": "H, by 2.84 Å, with its neighbours 1 Ru at 1.67 Å", "adatom's_Bader_charge_e": 0.78, "adatom's_Hirshfeld_moment_muB": 0.66, "cell's_moment_muB": 1.11, "change_in_the_work_function_eV": 0.49, "atoms_around_the_adatom_A": "Ru 0.00 0.00 0.00; H 0.49 0.86 1.35; N -0.83 -1.44 -0.97; N 1.81 0.10 -0.85; N -0.82 1.62 -0.85; H -1.22 2.20 -0.10; H 2.52 0.04 -0.10; Ta -1.63 0.14 -2.20; Ta 0.93 -1.34 -2.20; Ta 0.93 1.60 -2.17; H -3.34 0.11 0.06; H 1.77 -2.83 0.06; N 1.78 -2.82 -0.96; N -3.33 0.13 -0.96; H 1.75 3.04 0.07; N 1.77 3.07 -0.95; Ta -1.62 -2.82 -2.19; N -0.76 -1.32 -3.70; N -0.77 1.60 -3.67; N 1.77 0.14 -3.67; Ta -1.63 3.10 -2.23; Ta 3.50 0.14 -2.22"}, "rearranged structure": {"energy_over_the_lowest_site_eV": -0.761, "nearest_neighbours_A": "1 H at 1.62, 1 H at 1.66, 1 N at 1.92, 1 N at 2.00, 1 N at 2.16, 1 H at 2.51, 1 Ta at 2.72, 1 Ta at 2.87, 1 Ta at 2.88", "height_over_the_clean_slab's_outermost_atom_A": 0.0, "most_displaced_atom_of_the_slab": "H, by 1.98 Å, with its neighbours 1 Ru at 1.62 Å", "adatom's_Bader_charge_e": 0.86, "adatom's_Hirshfeld_moment_muB": 0.0, "change_in_the_work_function_eV": 0.78, "atoms_around_the_adatom_A": "Ru 0.00 0.00 0.00; H -1.27 -0.08 1.00; H 0.48 -0.97 1.25; N -0.67 -1.47 -1.04; N -0.71 1.56 -1.04; N 1.94 0.05 -0.96; H 2.50 0.06 -0.10; Ta -1.48 0.04 -2.28; Ta 1.06 -1.41 -2.25; Ta 1.05 1.48 -2.24; H -3.09 0.04 -0.04; H 1.85 -2.83 0.00; N -3.22 0.04 -1.05; H 1.90 3.00 0.02; N 1.91 -2.90 -1.02; N 1.90 2.97 -1.00; Ta -1.49 -2.90 -2.22; Ta -1.49 2.98 -2.23; N -0.63 -1.41 -3.77; N -0.63 1.49 -3.77; N 1.90 0.04 -3.74"}}, "clean_surface": {"work_function_eV": {"rev-vdW-DF2": 3.18, "r²SCAN+rVV10": 2.89, "RPBE": 2.87}, "top_layer's_d_band_centre_from_the_Fermi_level_eV": {"rev-vdW-DF2": {"Ta": 2.07}}, "largest_Hirshfeld_moment_of_an_atom_muB": {"rev-vdW-DF2": 0.0, "r²SCAN+rVV10": 0.32, "RPBE": 0.0}}, "free_atom": {"moment_muB": {"rev-vdW-DF2": 4.0, "r²SCAN+rVV10": 4.0, "RPBE": 4.0}}, "notes_on_the_results": {"doubts": ["The search met a structure in which the atom has gone beneath the surface, or displaced or reacted with its atoms, and which is 0.76 eV lower in rev-vdW-DF2. So any barriers are those of a metastable adatom, and the barrier to that structure, which wasn't calculated, may be lower.", "In rev-vdW-DF2 a path between sites that is lower than the hop leads down into a rearranged structure, on the corrected potential. It wasn't counted as a hop, so the atom may well sink or react before it hops, and no rates are given.", "At the lowest site one N–H bond has gone from 1.02 to 2.60 Å, with that H 1.64 Å from the adatom. So the adsorption energy includes a partial or whole reaction with the surface, and a hop may break and remake such bonds. Routes on which the atom carries that H away weren't counted, and may be far easier.", "For the clean slab, the program warned in r²SCAN+rVV10 that a lower magnetic order may exist.", "The clean slab is magnetic in r²SCAN+rVV10 (up to 0.32 μB on an atom), but not in rev-vdW-DF2 and RPBE. That magnetism may be an error of the functional, which its values then carry."]}, "run_times": ["r²SCAN+rVV10 relaxation of a clean slab (108 atoms): 7,607 s on 16 vCPUs (AMD EPYC).", "rev-vdW-DF2 relaxation of a clean slab, 2 runs (108 atoms): 105 to 492 s each on 16 vCPUs (AMD EPYC).", "search for sites and paths on the learned potential PET-MAD-S v1.6.0 (109 atoms): 1,326 s on 8 vCPUs (AMD EPYC).", "rev-vdW-DF2 single points that steer the search in the DFT code, 26 runs (109 atoms): 224 to 1,062 s each on 16 vCPUs (AMD EPYC).", "search for sites and paths on the learned potential PET-OMat-S v1.0.0, corrected to the DFT points so far (109 atoms): 7,435 s on 8 vCPUs (AMD EPYC).", "search for sites and paths on the learned potential PET-OMat-S v1.0.0, corrected to the DFT points so far, 4 runs (109 atoms): 702 to 925 s each on 16 vCPUs (AMD EPYC).", "rev-vdW-DF2 points that settle a minimum, and its search for lower states, in the DFT code, 3 runs (109 atoms): 895 to 1,258 s each on 16 vCPUs (AMD EPYC).", "rev-vdW-DF2 points that settle a saddle, and its search for lower states, in the DFT code, 2 runs (109 atoms): 1,456 to 2,974 s each on 16 vCPUs (AMD EPYC).", "convergence of a site or saddle in the DFT code, with no result as it ran out of memory: 1,104 s on 16 vCPUs (AMD EPYC).", "rev-vdW-DF2 points that settle a saddle, and its search for lower states, in the DFT code (109 atoms): 2,221 s on 32 vCPUs (AMD EPYC).", "rev-vdW-DF2 single point of a clean slab, with the search for lower states, in the DFT code (108 atoms): 520 s on 16 vCPUs (AMD EPYC).", "rev-vdW-DF2 states of a free atom in the DFT code (1 atoms): 30 s on 8 vCPUs (AMD EPYC).", "r²SCAN+rVV10 single point of a clean slab, with the search for lower states, in the DFT code (108 atoms): 3,255 s on 16 vCPUs (AMD EPYC).", "r²SCAN+rVV10 states of a free atom in the DFT code (1 atoms): 43 s on 8 vCPUs (AMD EPYC).", "r²SCAN+rVV10 points that settle a minimum, and its search for lower states, in the DFT code, 2 runs (109 atoms): 1,558 to 1,924 s each on 32 vCPUs (AMD EPYC).", "r²SCAN+rVV10 points that settle a saddle, and its search for lower states, in the DFT code, 2 runs (109 atoms): 2,427 to 4,841 s each on 32 vCPUs (AMD EPYC, Intel Xeon).", "RPBE relaxation of a clean slab, 2 runs (108 atoms): 105 to 1,161 s each on 16 vCPUs (AMD EPYC).", "RPBE single point of a clean slab, with the search for lower states, in the DFT code (108 atoms): 1,010 s on 16 vCPUs (AMD EPYC).", "RPBE states of a free atom in the DFT code (1 atoms): 18 s on 8 vCPUs (AMD EPYC).", "RPBE points that settle a minimum, and its search for lower states, in the DFT code, 2 runs (109 atoms): 1,263 to 1,782 s each on 16 vCPUs (AMD EPYC, Intel Xeon).", "RPBE points that settle a saddle, and its search for lower states, in the DFT code, 2 runs (109 atoms): 1,921 to 2,484 s each on 16 vCPUs (AMD EPYC)."]}